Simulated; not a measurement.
{"formula": "YAl2N3", "space_group": "Cmc2_1", "property": "elastic stiffness", "method": {"name": "r²SCAN, from the stresses under strains of about 1% with the atoms relaxed, at 0 K", "program": "dft", "known_error": "In our tests of r²SCAN on semiconductors and insulators without moments, the bulk modulus was typically 6% from the measured one (167 crystals), and the shear modulus 4%, mostly too high (57)."}, "notes": ["The constants are the independent ones, in Voigt's notation, with x along a and y in the plane of a and b.", "The first three moduli are a polycrystal's, as Hill's means of Reuss's and Voigt's bounds, and they give the sound speeds and the Debye temperature. The hydrostatic bulk modulus is a single crystal's, in the limit of zero pressure. The minimum conductivity is Cahill's estimate of what vibrations alone would carry in the same solid fully disordered, at high temperature, and isn't the crystal's.", "An elastically stable crystal can still have unstable vibrations.", "The remaining notes are on the crystal's structure and ground state.", "The gap in r²SCAN is typically 20 to 30% too narrow, by our tests."], "values": {"bulk_modulus_GPa": 176, "shear_modulus_GPa": 82.3, "young_modulus_GPa": 214, "poisson_ratio": 0.3, "elastically_stable": true, "elastic_constants_GPa": {"C11": 285, "C12": 142, "C13": 106, "C22": 272, "C23": 118, "C33": 297, "C44": 104, "C55": 86.0, "C66": 65.4}, "density_g_per_cm3": 4.12, "hydrostatic_bulk_modulus_GPa": 176, "bulk_modulus_bounds_GPa": [176, 176], "shear_modulus_bounds_GPa": [80.9, 83.7], "universal_anisotropy_index": 0.17, "bulk_over_shear_modulus": 2.14, "young_moduli_along_x_y_z_GPa": [203, 185, 236], "linear_compressibilities_along_x_y_z_per_TPa": [1.85, 1.85, 1.97], "longitudinal_sound_speed_km_per_s": 8.33, "transverse_sound_speed_km_per_s": 4.47, "mean_sound_speed_km_per_s": 4.99, "debye_temperature_K": 641, "minimum_lattice_thermal_conductivity_W_per_m_K": 1.8}, "structure": {"cell": {"a": 10.126, "b": 5.737, "c": 5.126}, "sites": [["Y", "4a", 0, 0.1934, 0], ["Al", "8b", 0.1756, 0.3348, 0.4737], ["N", "4a", 0, 0.2114, 0.5281], ["N", "8b", 0.1942, 0.3622, 0.1092]], "relaxed_in": "r²SCAN", "starting_structure": "a calculated one from the Materials Project"}, "ground_state": {"method": "r²SCAN", "program": "dft", "energy_above_hull_meV_per_atom": 99, "magnetic_order": "none"}, "run_times": {"this_property": ["r²SCAN relaxation in a fixed cell for the elastic constants, 6 runs (12 atoms, 120 k-points, 4 steps): 8 to 12 s each on 16 vCPUs (AMD EPYC), summing to 60 s.", "r²SCAN relaxation in a fixed cell for the elastic constants (12 atoms, 120 k-points, 1 step): 7 s on 4 vCPUs (Intel Xeon 6975P-C).", "Together these used 16 vCPU-minutes."]}}